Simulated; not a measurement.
{"formula": "Mg2Rh5SnP2", "space_group": "P4/mbm", "property": "optical response and colour of a metal", "method": {"name": "r²SCAN", "program": "dft", "known_error": "In our tests on 21 metals, its reflectance near 633 nm missed the measured one by 4 percentage points in the median, but by 19 to 28 in copper, TiN and AuAl₂, and in an earlier test by 38 in VN."}, "notes": ["The spectrum is that of independent particles, without local fields or spin–orbit coupling. The free electrons' damping isn't calculated, but taken as 0.1 eV. The transitions between bands are smeared by 0.1 eV, and their lifetimes, which would smooth peaks and dips, are left out.", "A reflectance is a flat surface's at normal incidence, and the colour is that of its mirror reflection in daylight. They and ε are means over polarisations. The film is free-standing and has that mean ε, and the sunlight is AM1.5G. The sphere is far smaller than the wavelength, and a value for a range is a mean over photon energy.", "The lowest plasmon is taken as the first energy at which ε₁ rises through zero with an ε₂ under 2, or under 5 if that zero is sharp. The strongest peak of energy loss can lie far higher. Over 8 eV ε₁ often grazes zero, so the plasmon can be many eV wide, and another zero could have counted. Its energy hasn't been tested against measurement."], "structure": {"cell": {"a": 9.407, "c": 3.412}, "sites": [["Mg", "4g", 0.1726, 0.6726, 0], ["Rh", "2c", 0, 0.5, 0.5], ["Rh", "8j", 0.0738, 0.2155, 0.5], ["Sn", "2a", 0, 0, 0], ["P", "4g", 0.3736, 0.8736, 0]], "relaxed_in": "r²SCAN", "starting_structure": "a calculated one from the Alexandria database"}, "values": {"unscreened_plasma_energy_of_free_electrons_eV": 4.28, "least_unscreened_plasma_energy_over_polarisations_eV": 2.6, "polarisation_of_plasmon_and_onset": "along c", "lowest_plasmon_eV": 19.21, "interband_onset_eV": null, "reflectance_percent": {"450 nm": 47, "550 nm": 52, "633 nm": 53, "650 nm": 53}, "permittivity_at_633_nm": {"ε1": 0.18, "ε2": 15}, "interband_ε2": {"0.5 eV": 52, "0.75 eV": 43, "1 eV": 33, "1.25 eV": 19, "1.5 eV": 18, "2 eV": 14, "3 eV": 12, "5 eV": 8.3}, "colour_CIELAB": {"L*": 77, "a*": -1, "b*": 4, "C*": 4}, "sunlight_absorbed_by_an_opaque_piece_percent": 45, "daylight_through_a_10_nm_film_percent": 30, "width_of_hyperbolic_range_eV": 0.0, "absorption_of_a_small_sphere_in_water_um2_per_um3": {"400 to 700 nm": 17, "700 to 1350 nm": 5.7}, "mean_interband_ε2_from_800_to_2500_nm": 31}, "ground_state": {"method": "r²SCAN", "program": "dft", "energy_above_hull_meV_per_atom": 55, "magnetic_order": "none"}, "notes_on_the_results": {"notes": ["The free electrons' plasma energy is 4.28 eV (2.6 across c and 6.4 along c). The plasmon is given for light polarised along c, where the crystal conducts best. That polarisation's ε₁ first rises through zero at 3.67 eV, but with an ε₂ of 8.1 that is too damped to count as a plasmon. The lowest zero that is sharp, or has little loss, is the plasmon at 19.21 eV.", "Up to 8 eV, the mean ε₂ of the transitions between bands has a local peak of 9.5 at 4.4 eV. For light polarised along c, the ε₂ of the transitions between bands is already over 1 at 0.3 eV, the lowest energy that is looked at, so no onset is given. A clear window, in which it stays under 1 just above the plasmon, is looked for only where the plasmon lies under 5 eV.", "At 633 nm, by axis, ε is 6.7 + 15i across c and −13 + 15i along c. Depending on the polarisation, it reflects 44% across c and 70% along c, a contrast of 25 points by the unrounded values.", "The absorption of a small sphere of it in water has no strong, clear peak between 0.5 and 5 eV, but rises to 56 μm² per μm³ by 5 eV. The sphere's plasmon needs ε₁ near −3.5 and a small ε₂.", "From 1.16 eV to 3.08 eV, ε₁ is negative for one polarisation and positive for another, and that is the widest of several such stretches. But to count as hyperbolic it has to be larger in size than ε₂ in both, and no such range is 0.05 eV wide. Within that stretch it comes nearest at 2.12 eV, where ε is 7.8 + 15i across c and −10 + 12i along c."]}, "run_times": {"this_property": ["r²SCAN single point with independent-particle optics (20 atoms, 224 k-points, 112-point k-mesh for the optics, 276 bands, k·p interpolation between the k-points): 7.9 min on 4 vCPUs (Intel Xeon)."]}}